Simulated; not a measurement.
{"material": "Hf₂Ni on GaN(10-10)", "family": "contacts to nitride semiconductors", "design": {"semiconductor": "GaN", "face": "(10-10)", "contact": "Hf2Ni"}, "name": "Hf₂Ni on GaN(10-10)", "semiconductor": "GaN", "semiconductor_face": "(10-10)", "contact": "Hf2Ni", "contact_structure": "relaxed from COD 1524523", "contact_space_group": "I4/mcm", "spin": "none, so any magnetic order is left out", "terminating_element": null, "segregated_element": null, "method": "Periodic cells of alternating semiconductor and contact, each with two interfaces and its own orientation of the contact, which takes the strain. The learned potential PET-MAD chose each cell's endings and arrangement. Our DFT code then relaxed all but the semiconductor's middle in r²SCAN (PAW, 480 eV). A barrier joins r²SCAN's Fermi level to the bulk's HSE06 band edges through the electrostatic potential in that middle, with spin–orbit coupling in the valence edge. It and the interface energy are means of the cell's two interfaces. The interface energy is against the bulk semiconductor and the strained contact, whose strain energy is the learned potential's, at the chemical potentials given, which are in the middle of any range that is left free, and against the pure element for any added atoms. That with no reservoir has each cell at the potentials that favour it least, of those that the two crystals allow. A relaxation has settled once its forces are under 0.12 eV/Å and the next step promises under 0.03 eV, or once they are under 0.35 eV/Å and two steps have gained under 0.03 eV.", "check_against_measurements": {"summary": "This method failed its comparison with measurements on such contacts. Against published electron barriers of 13 contacts on GaN and AlN, it was 1.16 eV off (root mean square), though studies of n-type and p-type layers differ by more than that among themselves. Within one study, the difference between two contacts was 1.00 eV off, which is worse than the 0.42 eV of predicting none. AlGaN₂, BN, most compounds and interface energies are unchecked. That comparison came before the search was made to favour stoichiometric faces, and a rerun of most of its cases was still worse than predicting none. The calculated gaps of GaN and AlN are 3.15 and 5.61 eV, against a measured 3.43 (Liu et al., MRS Proceedings) and 6.02 (Physical Review B 82, 075208, 2010). So these values are this method's, and aren't known to be a real contact's.", "properties": {}}, "notes": ["every interface is clean and at 0 K; the search lets the outer 3 to 4 Å of each crystal mix, which for a reactive metal can take up most or all of the contact, as that may be only 11 Å thick", "the search is short and can miss the lowest arrangement, and the barriers have no image lowering or band bending", "the k-mesh is shifted to leave out the zone's centre, so states at a band's very edge aren't sampled; a negative barrier means that the Fermi level lies in the band, and its size is rough", "VASP supplied the band edges' small steps from the k-mesh to the true extrema, and the spin–orbit shift", "in choosing the cells, any more or less N than a stoichiometric face has was priced at whichever end of the semiconductor's range of chemical potentials favours it least"], "caution": "Some of these results are doubtful; see the notes after them.", "electron_barrier_eV": 0.57, "hole_barrier_eV": 2.59, "hse06_band_gap_eV": 3.15, "interface_energy_J_per_m2": -1.07, "interface_energy_with_no_reservoir_J_per_m2": -0.47, "values_are": "means over the cells", "cells_without_a_result": 0, "barrier_standard_error_eV": 0.16, "barrier_standard_error_is": "from the 0.27 eV by which such a contact's cells usually scatter", "chemical_potentials_against_the_elements_eV": {"Ga": -0.65, "N": -0.65, "Hf": -0.24, "Ni": -0.48}, "cells": [{"contact_face": "(100)", "contact_strains_percent": [0.0, -0.8], "area_angstrom2": 33.1, "formula": "Ga29Hf20N34Ni9", "electron_barrier_eV": 0.79, "hole_barrier_eV": 2.36, "interface_energy_J_per_m2": -1.46, "rough_electron_barriers_at_the_semiconductors_upper_and_lower_faces_from_the_field_in_its_middle_eV": [1.14, 0.43], "k_mesh": [6, 4, 1], "largest_force_eV_per_angstrom": 0.075, "relaxation_settled": true, "thickest_mixed_layer_angstrom": 3.3, "contact_atoms": 29, "contact_atoms_over_3.6_angstrom_from_the_semiconductors": 11, "structure_from_the_learned_potential": {"lattice_angstrom": [[0.0, 5.194, 0.0], [-6.377, 0.0, 0.0], [1.069, -2.514, 37.131]], "species": ["Hf", "Hf", "Ni", "Ni", "Hf", "N", "Hf", "Hf", "Hf", "N", "N", "N", "N", "Ga", "Ga", "N", "Ga", "N", "Ga", "N", "Ga", "N", "Ga", "N", "N", "Ga", "Ga", "Ga", "N", "Ga", "N", "Ga", "N", "Ga", "N", "Ga", "N", "Ga", "N", "Ga", "N", "Ga", "N", "Ga", "N", "Ga", "N", "Ga", "N", "Ga", "N", "Ga", "N", "Ga", "N", "Ga", "N", "Ga", "N", "Ga", "Ga", "N", "N", "N", "Ga", "Ga", "N", "Ga", "Ni", "N", "Hf", "N", "Hf", "Hf", "Hf", "Ni", "Ni", "N", "Hf", "Hf", "Hf", "Hf", "Ni", "Ni", "Hf", "Hf", "Hf", "Hf", "Ni", "Ni", "Hf", "Hf"], "cartesian_positions_angstrom": [[-1.202, 0.197, -15.963], [-3.085, 2.761, -15.41], [-5.592, 3.924, -14.884], [-5.57, 1.581, -14.868], [-3.247, 0.109, -13.466], [-3.075, 3.176, -13.26], [-6.368, 0.133, -13.003], [-4.806, 2.706, -12.208], [-1.478, 2.681, -12.112], [-1.734, 0.602, -11.982], [-4.669, 0.61, -11.939], [-4.763, 3.231, -10.147], [-1.612, 3.242, -10.114], [-1.623, 5.201, -10.084], [-4.762, 5.19, -10.074], [-0.004, 0.633, -9.218], [-6.364, 2.592, -9.195], [-3.19, 0.633, -9.169], [-3.196, 2.584, -9.162], [-6.375, 3.227, -7.377], [-0.002, 5.183, -7.342], [-3.19, 3.226, -7.354], [-3.188, 5.179, -7.316], [-4.789, 0.633, -6.442], [-1.59, 0.633, -6.441], [-1.59, 2.588, -6.429], [-4.786, 2.588, -6.425], [-4.784, -0.002, -4.583], [-4.784, 3.238, -4.607], [-1.592, -0.002, -4.583], [-1.593, 3.237, -4.609], [0.0, 2.599, -3.682], [0.0, 0.642, -3.682], [-3.188, 2.599, -3.682], [-3.188, 0.642, -3.682], [-3.188, 0.002, -1.841], [-3.188, 3.239, -1.841], [0.0, 0.002, -1.841], [0.0, 3.239, -1.841], [-4.783, 2.599, -0.92], [-4.783, 0.642, -0.92], [-1.594, 2.599, -0.92], [-1.594, 0.642, -0.92], [-1.594, 0.002, 0.92], [-1.594, 3.239, 0.92], [-4.783, 0.002, 0.92], [-4.783, 3.239, 0.92], [-3.188, 2.599, 1.841], [-3.188, 0.642, 1.841], [0.0, 2.599, 1.841], [0.0, 0.642, 1.841], [0.0, 0.002, 3.682], [0.0, 3.239, 3.682], [-3.188, 0.002, 3.682], [-3.188, 3.239, 3.682], [-1.59, 2.602, 4.594], [-1.581, 0.645, 4.606], [-4.79, 2.594, 4.58], [-4.792, 0.642, 4.605], [-1.56, 5.206, 6.424], [-4.793, 5.199, 6.426], [-4.823, 3.247, 6.432], [-1.577, 3.252, 6.46], [-3.176, 0.695, 7.231], [-3.201, 2.651, 7.375], [-0.01, 2.615, 7.41], [-6.365, 0.642, 7.472], [-3.082, 5.19, 9.012], [-4.454, 3.259, 9.364], [-0.161, 3.194, 9.393], [-6.211, 0.126, 9.517], [-4.461, 1.271, 10.17], [-2.056, 2.736, 10.278], [-5.564, 2.593, 11.527], [-3.464, 0.102, 11.696], [-1.268, 1.44, 12.52], [-1.296, 4.129, 12.553], [-4.764, 3.967, 12.85], [-3.281, 2.759, 13.734], [-5.505, 0.363, 13.898], [-6.482, 2.912, 14.769], [-2.161, 0.246, 14.981], [-4.267, 4.153, 16.009], [-4.28, 1.6, 15.942], [-2.079, 2.858, 17.021], [-6.405, 0.267, 16.963], [-3.193, 0.273, 18.124], [-5.306, 2.86, 18.089], [-1.16, 1.537, 19.233], [-1.163, 4.182, 19.23], [-5.395, 0.264, 20.054], [-3.249, 2.841, 20.429]]}, "structure_relaxed_in_r2scan": {"lattice_angstrom": [[0.0, 5.194, 0.0], [-6.377, 0.0, 0.0], [1.085, -2.671, 37.164]], "species": ["Hf", "Hf", "Ni", "Ni", "Hf", "N", "Hf", "Hf", "Hf", "N", "N", "N", "N", "Ga", "Ga", "N", "Ga", "N", "Ga", "N", "Ga", "N", "Ga", "N", "N", "Ga", "Ga", "Ga", "N", "Ga", "N", "Ga", "N", "Ga", "N", "Ga", "N", "Ga", "N", "Ga", "N", "Ga", "N", "Ga", "N", "Ga", "N", "Ga", "N", "Ga", "N", "Ga", "N", "Ga", "N", "Ga", "N", "Ga", "N", "Ga", "Ga", "N", "N", "N", "Ga", "Ga", "N", "Ga", "Ni", "N", "Hf", "N", "Hf", "Hf", "Hf", "Ni", "Ni", "N", "Hf", "Hf", "Hf", "Hf", "Ni", "Ni", "Hf", "Hf", "Hf", "Hf", "Ni", "Ni", "Hf", "Hf"], "cartesian_positions_angstrom": [[-1.19, 0.262, -15.936], [-3.035, 2.84, -15.375], [-5.634, 3.993, -14.917], [-5.551, 1.644, -14.906], [-3.226, 0.188, -13.448], [-3.126, 3.215, -13.253], [-6.364, 0.231, -12.991], [-4.836, 2.762, -12.19], [-1.455, 2.747, -12.181], [-1.746, 0.591, -11.963], [-4.659, 0.621, -11.924], [-4.762, 3.233, -10.111], [-1.611, 3.224, -10.131], [-1.615, 5.192, -10.112], [-4.765, 5.192, -10.09], [-0.005, 0.633, -9.205], [-6.373, 2.59, -9.211], [-3.185, 0.63, -9.163], [-3.187, 2.577, -9.188], [-6.378, 3.227, -7.367], [-0.003, 5.184, -7.357], [-3.186, 3.226, -7.352], [-3.187, 5.179, -7.334], [-4.788, 0.632, -6.438], [-1.59, 0.632, -6.434], [-1.591, 2.588, -6.437], [-4.785, 2.588, -6.44], [-4.784, -0.002, -4.594], [-4.783, 3.236, -4.605], [-1.593, -0.002, -4.592], [-1.593, 3.236, -4.603], [0.0, 2.599, -3.682], [0.0, 0.642, -3.682], [-3.188, 2.599, -3.682], [-3.188, 0.642, -3.682], [-3.188, 0.002, -1.841], [-3.188, 3.239, -1.841], [0.0, 0.002, -1.841], [0.0, 3.239, -1.841], [-4.783, 2.599, -0.92], [-4.783, 0.642, -0.92], [-1.594, 2.599, -0.92], [-1.594, 0.642, -0.92], [-1.594, 0.002, 0.92], [-1.594, 3.239, 0.92], [-4.783, 0.002, 0.92], [-4.783, 3.239, 0.92], [-3.188, 2.599, 1.841], [-3.188, 0.642, 1.841], [0.0, 2.599, 1.841], [0.0, 0.642, 1.841], [0.0, 0.002, 3.682], [0.0, 3.239, 3.682], [-3.188, 0.002, 3.682], [-3.188, 3.239, 3.682], [-1.591, 2.61, 4.616], [-1.578, 0.653, 4.592], [-4.79, 2.602, 4.602], [-4.793, 0.649, 4.588], [-1.547, 5.221, 6.431], [-4.79, 5.208, 6.43], [-4.832, 3.261, 6.419], [-1.583, 3.27, 6.446], [-3.174, 0.714, 7.2], [-3.219, 2.681, 7.429], [-0.017, 2.639, 7.421], [-6.345, 0.656, 7.488], [-3.059, 5.243, 8.978], [-4.352, 3.341, 9.488], [-0.202, 3.243, 9.356], [-6.161, 0.162, 9.557], [-4.417, 1.417, 10.266], [-2.023, 2.771, 10.241], [-5.562, 2.692, 11.583], [-3.33, 0.138, 11.629], [-1.254, 1.424, 12.571], [-1.273, 4.054, 12.626], [-4.492, 4.009, 12.782], [-3.233, 2.713, 13.81], [-5.577, 0.197, 13.865], [-6.573, 2.757, 14.965], [-2.154, 0.151, 15.044], [-4.298, 4.029, 15.992], [-4.32, 1.459, 15.922], [-2.107, 2.752, 17.136], [-6.437, 0.126, 17.043], [-3.188, 0.168, 18.06], [-5.296, 2.727, 18.115], [-1.191, 1.43, 19.316], [-1.202, 4.1, 19.319], [-5.385, 0.155, 20.046], [-3.226, 2.76, 20.485]]}}, {"contact_face": "(110)", "contact_strains_percent": [6.1, -0.8], "area_angstrom2": 49.7, "formula": "Ga47Hf29N51Ni12", "electron_barrier_eV": 0.39, "hole_barrier_eV": 2.77, "interface_energy_J_per_m2": -1.11, "k_mesh": [6, 4, 1], "largest_force_eV_per_angstrom": 0.066, "relaxation_settled": true, "thickest_mixed_layer_angstrom": 2.5, "contact_atoms": 41, "contact_atoms_over_3.6_angstrom_from_the_semiconductors": 20, "structure_from_the_learned_potential": {"lattice_angstrom": [[0.0, 5.194, 0.0], [-9.565, 0.0, 0.0], [0.952, -2.197, 37.613]], "species": ["Hf", "Hf", "Ni", "Ni", "Ni", "Ni", "Hf", "Hf", "Hf", "Hf", "Hf", "N", "N", "Hf", "N", "N", "Ga", "N", "Ga", "N", "Ga", "Ga", "N", "Ga", "N", "N", "N", "N", "Ga", "Ga", "Ga", "Ga", "N", "Ga", "N", "Ga", "N", "Ga", "N", "Ga", "N", "Ga", "N", "Ga", "N", "Ga", "N", "Ga", "N", "Ga", "N", "Ga", "N", "Ga", "N", "Ga", "N", "Ga", "N", "Ga", "N", "Ga", "N", "Ga", "N", "Ga", "N", "Ga", "N", "Ga", "N", "Ga", "N", "Ga", "N", "Ga", "N", "Ga", "N", "Ga", "Ga", "Ga", "N", "N", "N", "N", "N", "Ga", "Ga", "N", "Ga", "Ga", "Ga", "Ga", "N", "N", "N", "N", "Ga", "Ga", "N", "N", "Ga", "N", "Hf", "N", "Ga", "N", "Hf", "N", "Hf", "Hf", "Hf", "Ga", "Ga", "Hf", "Hf", "Ni", "Ni", "Ni", "Ni", "Hf", "Hf", "Hf", "Hf", "Hf", "Hf", "Hf", "Hf", "Ni", "Ni", "Ni", "Ni", "Hf", "Hf", "Hf", "Hf", "Hf", "Hf"], "cartesian_positions_angstrom": [[-4.274, 2.215, -13.562], [-9.248, 5.078, -13.348], [-4.352, 4.818, -12.935], [-2.211, 1.141, -12.662], [-2.213, 3.764, -12.67], [-6.65, 0.74, -12.609], [-6.562, 3.152, -11.959], [-0.039, 2.563, -11.916], [-1.511, 5.219, -10.53], [-4.856, 0.172, -10.543], [-8.006, 0.099, -10.333], [-5.038, 3.241, -10.261], [-7.99, 3.14, -10.196], [-3.151, 2.716, -9.573], [-3.184, 0.641, -9.317], [-0.034, 0.654, -9.151], [-0.179, 2.694, -9.156], [-6.37, 0.639, -9.142], [-6.455, 2.587, -9.078], [-3.182, 3.233, -7.505], [-3.184, 5.208, -7.396], [0.001, 5.198, -7.308], [-9.551, 3.24, -7.326], [-6.371, 5.185, -7.302], [-6.389, 3.236, -7.312], [-4.756, 0.634, -6.456], [-1.616, 0.64, -6.454], [-7.968, 0.635, -6.418], [-1.611, 2.597, -6.446], [-4.754, 2.591, -6.451], [-7.979, 2.581, -6.39], [-4.776, 0.0, -4.585], [-4.776, 3.235, -4.631], [-1.6, 0.002, -4.586], [-1.602, 3.238, -4.627], [-7.971, -0.003, -4.566], [-7.973, 3.241, -4.59], [-6.377, 2.599, -3.682], [-6.377, 0.642, -3.682], [-3.188, 2.599, -3.682], [-3.188, 0.642, -3.682], [0.0, 2.599, -3.682], [0.0, 0.642, -3.682], [-3.188, 0.002, -1.841], [-3.188, 3.239, -1.841], [0.0, 0.002, -1.841], [0.0, 3.239, -1.841], [-6.377, 0.002, -1.841], [-6.377, 3.239, -1.841], [-4.783, 2.599, -0.92], [-4.783, 0.642, -0.92], [-1.594, 2.599, -0.92], [-1.594, 0.642, -0.92], [-7.971, 2.599, -0.92], [-7.971, 0.642, -0.92], [-1.594, 0.002, 0.92], [-1.594, 3.239, 0.92], [-7.971, 0.002, 0.92], [-7.971, 3.239, 0.92], [-4.783, 0.002, 0.92], [-4.783, 3.239, 0.92], [-3.188, 2.599, 1.841], [-3.188, 0.642, 1.841], [0.0, 2.599, 1.841], [0.0, 0.642, 1.841], [-6.377, 2.599, 1.841], [-6.377, 0.642, 1.841], [0.0, 0.002, 3.682], [0.0, 3.239, 3.682], [-6.377, 0.002, 3.682], [-6.377, 3.239, 3.682], [-3.188, 0.002, 3.682], [-3.188, 3.239, 3.682], [-1.596, 2.598, 4.586], [-1.597, 0.643, 4.606], [-7.97, 2.599, 4.588], [-7.971, 0.643, 4.608], [-4.781, 2.598, 4.584], [-4.781, 0.644, 4.602], [-4.775, 5.192, 6.419], [-1.604, 5.192, 6.426], [-7.966, 5.193, 6.429], [-4.776, 3.239, 6.439], [-1.602, 3.237, 6.445], [-7.967, 3.237, 6.451], [-0.009, 0.64, 7.35], [-6.363, 0.64, 7.352], [-0.006, 2.595, 7.326], [-6.362, 2.595, 7.336], [-3.193, 0.637, 7.376], [-3.194, 2.593, 7.347], [-0.018, 5.198, 9.153], [-6.331, 5.194, 9.16], [-3.207, 5.191, 9.194], [-0.015, 3.245, 9.199], [-6.342, 3.241, 9.202], [-3.2, 3.238, 9.219], [-7.962, 0.663, 10.024], [-7.957, 2.621, 10.037], [-1.608, 2.615, 10.09], [-1.603, 0.654, 10.128], [-4.771, 0.639, 10.162], [-4.771, 2.599, 10.162], [-7.931, 3.167, 11.916], [-7.969, 0.144, 12.011], [-1.695, 3.204, 12.01], [-5.011, 0.096, 12.058], [-4.747, 3.23, 12.06], [-1.601, 0.141, 12.153], [-3.398, 0.623, 13.101], [-0.02, 2.767, 13.162], [-6.353, 2.795, 13.258], [-3.209, 2.715, 13.384], [-9.443, 0.183, 14.391], [-6.764, 0.197, 14.473], [-3.475, 0.174, 15.242], [-8.164, 2.765, 15.701], [-1.17, 3.99, 15.793], [-1.119, 1.527, 15.87], [-5.672, 3.984, 15.963], [-5.698, 1.548, 16.02], [-3.387, 2.758, 16.749], [-8.203, 0.172, 17.047], [-0.188, 2.766, 18.312], [-4.954, 0.174, 18.238], [-1.883, 0.169, 18.159], [-6.671, 2.777, 18.396], [-8.206, 0.181, 19.883], [-3.416, 2.756, 19.701], [-1.028, 4.086, 20.432], [-5.807, 1.437, 20.509], [-1.028, 1.45, 20.44], [-5.804, 4.078, 20.528], [-3.398, 0.155, 21.105], [-8.208, 2.779, 21.314], [-0.174, 0.188, 22.717], [-4.96, 2.696, 22.622], [-1.808, 2.782, 22.561], [-6.737, 0.122, 22.783]]}, "structure_relaxed_in_r2scan": {"lattice_angstrom": [[0.0, 5.194, 0.0], [-9.565, 0.0, 0.0], [0.925, -2.271, 37.545]], "species": ["Hf", "Hf", "Ni", "Ni", "Ni", "Ni", "Hf", "Hf", "Hf", "Hf", "Hf", "N", "N", "Hf", "N", "N", "Ga", "N", "Ga", "N", "Ga", "Ga", "N", "Ga", "N", "N", "N", "N", "Ga", "Ga", "Ga", "Ga", "N", "Ga", "N", "Ga", "N", "Ga", "N", "Ga", "N", "Ga", "N", "Ga", "N", "Ga", "N", "Ga", "N", "Ga", "N", "Ga", "N", "Ga", "N", "Ga", "N", "Ga", "N", "Ga", "N", "Ga", "N", "Ga", "N", "Ga", "N", "Ga", "N", "Ga", "N", "Ga", "N", "Ga", "N", "Ga", "N", "Ga", "N", "Ga", "Ga", "Ga", "N", "N", "N", "N", "N", "Ga", "Ga", "N", "Ga", "Ga", "Ga", "Ga", "N", "N", "N", "N", "Ga", "Ga", "N", "N", "Ga", "N", "Hf", "N", "Ga", "N", "Hf", "N", "Hf", "Hf", "Hf", "Ga", "Ga", "Hf", "Hf", "Ni", "Ni", "Ni", "Ni", "Hf", "Hf", "Hf", "Hf", "Hf", "Hf", "Hf", "Hf", "Ni", "Ni", "Ni", "Ni", "Hf", "Hf", "Hf", "Hf", "Hf", "Hf"], "cartesian_positions_angstrom": [[-4.256, 2.269, -13.65], [-9.306, 5.199, -13.287], [-4.428, 4.819, -12.939], [-2.297, 1.249, -12.599], [-2.301, 3.855, -12.599], [-6.652, 0.747, -12.628], [-6.513, 3.149, -11.93], [-0.071, 2.65, -11.928], [-1.524, 5.334, -10.539], [-4.816, 0.221, -10.562], [-8.016, 0.11, -10.357], [-5.052, 3.216, -10.242], [-7.997, 3.151, -10.207], [-3.136, 2.79, -9.623], [-3.199, 0.699, -9.268], [-0.0, 0.627, -9.107], [-0.201, 2.652, -9.16], [-6.368, 0.63, -9.14], [-6.473, 2.568, -9.08], [-3.18, 3.253, -7.483], [-3.184, 5.228, -7.416], [0.0, 5.188, -7.311], [-9.556, 3.235, -7.309], [-6.373, 5.19, -7.325], [-6.391, 3.242, -7.3], [-4.761, 0.644, -6.443], [-1.616, 0.65, -6.436], [-7.966, 0.638, -6.403], [-1.62, 2.607, -6.458], [-4.748, 2.601, -6.472], [-7.983, 2.583, -6.398], [-4.776, 0.001, -4.604], [-4.775, 3.236, -4.62], [-1.601, 0.003, -4.602], [-1.601, 3.239, -4.608], [-7.97, -0.004, -4.58], [-7.972, 3.239, -4.575], [-6.377, 2.599, -3.682], [-6.377, 0.642, -3.682], [-3.188, 2.599, -3.682], [-3.188, 0.642, -3.682], [0.0, 2.599, -3.682], [0.0, 0.642, -3.682], [-3.188, 0.002, -1.841], [-3.188, 3.239, -1.841], [0.0, 0.002, -1.841], [0.0, 3.239, -1.841], [-6.377, 0.002, -1.841], [-6.377, 3.239, -1.841], [-4.783, 2.599, -0.92], [-4.783, 0.642, -0.92], [-1.594, 2.599, -0.92], [-1.594, 0.642, -0.92], [-7.971, 2.599, -0.92], [-7.971, 0.642, -0.92], [-1.594, 0.002, 0.92], [-1.594, 3.239, 0.92], [-7.971, 0.002, 0.92], [-7.971, 3.239, 0.92], [-4.783, 0.002, 0.92], [-4.783, 3.239, 0.92], [-3.188, 2.599, 1.841], [-3.188, 0.642, 1.841], [0.0, 2.599, 1.841], [0.0, 0.642, 1.841], [-6.377, 2.599, 1.841], [-6.377, 0.642, 1.841], [0.0, 0.002, 3.682], [0.0, 3.239, 3.682], [-6.377, 0.002, 3.682], [-6.377, 3.239, 3.682], [-3.188, 0.002, 3.682], [-3.188, 3.239, 3.682], [-1.597, 2.596, 4.597], [-1.597, 0.641, 4.596], [-7.97, 2.597, 4.6], [-7.971, 0.641, 4.599], [-4.781, 2.596, 4.596], [-4.78, 0.64, 4.595], [-4.773, 5.192, 6.43], [-1.606, 5.191, 6.431], [-7.969, 5.192, 6.437], [-4.774, 3.237, 6.432], [-1.605, 3.235, 6.437], [-7.967, 3.234, 6.444], [-0.011, 0.643, 7.331], [-6.366, 0.641, 7.333], [-0.009, 2.596, 7.343], [-6.36, 2.594, 7.354], [-3.189, 0.638, 7.363], [-3.193, 2.594, 7.372], [-0.031, 5.2, 9.162], [-6.334, 5.194, 9.167], [-3.207, 5.194, 9.217], [-0.021, 3.25, 9.184], [-6.345, 3.242, 9.192], [-3.193, 3.242, 9.214], [-7.968, 0.659, 9.987], [-7.966, 2.614, 10.047], [-1.601, 2.614, 10.126], [-1.604, 0.65, 10.119], [-4.777, 0.644, 10.134], [-4.77, 2.597, 10.175], [-7.929, 3.13, 11.909], [-7.967, 0.198, 12.003], [-1.696, 3.221, 12.0], [-5.062, 0.122, 12.06], [-4.724, 3.22, 12.029], [-1.564, 0.214, 12.191], [-3.421, 0.644, 13.078], [-0.031, 2.862, 13.178], [-6.352, 2.917, 13.223], [-3.197, 2.775, 13.409], [-9.447, 0.264, 14.391], [-6.852, 0.298, 14.528], [-3.351, 0.253, 15.219], [-8.047, 2.835, 15.734], [-1.134, 4.034, 15.775], [-1.109, 1.626, 15.834], [-5.595, 4.046, 15.892], [-5.624, 1.63, 15.978], [-3.362, 2.829, 16.755], [-8.271, 0.248, 17.05], [-0.262, 2.833, 18.238], [-4.978, 0.247, 18.183], [-1.972, 0.24, 18.189], [-6.684, 2.848, 18.394], [-8.249, 0.223, 19.877], [-3.451, 2.816, 19.673], [-1.037, 4.122, 20.394], [-5.877, 1.49, 20.47], [-1.026, 1.505, 20.401], [-5.85, 4.133, 20.491], [-3.437, 0.213, 21.003], [-8.225, 2.821, 21.306], [-0.204, 0.215, 22.69], [-4.979, 2.727, 22.526], [-1.788, 2.793, 22.532], [-6.813, 0.152, 22.76]]}}, {"contact_face": "(110)", "contact_strains_percent": [5.7, -0.4], "area_angstrom2": 49.7, "formula": "Ga48Hf26N50Ni12", "electron_barrier_eV": 0.52, "hole_barrier_eV": 2.63, "interface_energy_J_per_m2": -0.65, "rough_electron_barriers_at_the_semiconductors_upper_and_lower_faces_from_the_field_in_its_middle_eV": [0.4, 0.65], "k_mesh": [6, 4, 1], "largest_force_eV_per_angstrom": 0.107, "relaxation_settled": true, "thickest_mixed_layer_angstrom": 2.7, "contact_atoms": 38, "contact_atoms_over_3.6_angstrom_from_the_semiconductors": 14, "structure_from_the_learned_potential": {"lattice_angstrom": [[0.0, 5.194, 0.0], [-9.565, 0.0, 0.0], [3.954, 1.229, 36.888]], "species": ["Hf", "Hf", "Ni", "Ni", "Ni", "Ni", "Hf", "Hf", "Ga", "Ga", "Hf", "Hf", "N", "N", "Ga", "N", "Hf", "N", "Ga", "Ga", "Ga", "N", "N", "Ga", "N", "N", "Ga", "N", "Ga", "N", "N", "Ga", "Ga", "Ga", "N", "N", "N", "N", "Ga", "Ga", "Ga", "Ga", "N", "Ga", "N", "Ga", "N", "Ga", "N", "Ga", "N", "Ga", "N", "Ga", "N", "Ga", "N", "Ga", "N", "Ga", "N", "Ga", "N", "Ga", "N", "Ga", "N", "Ga", "N", "Ga", "N", "Ga", "N", "Ga", "N", "Ga", "N", "Ga", "N", "Ga", "N", "Ga", "N", "Ga", "N", "Ga", "N", "Ga", "N", "Ga", "Ga", "Ga", "N", "N", "N", "N", "Ga", "Ga", "Ga", "N", "N", "Ga", "N", "N", "N", "Ga", "Hf", "N", "N", "Hf", "Hf", "Hf", "Hf", "Ga", "Ni", "Ni", "Ni", "Ni", "Hf", "Hf", "Hf", "Hf", "Hf", "Hf", "Hf", "Hf", "Ni", "Ni", "Ni", "Ni", "Hf", "Hf", "Hf", "Hf", "Hf", "Hf"], "cartesian_positions_angstrom": [[-2.324, 1.484, -16.086], [-7.312, 4.175, -16.076], [-7.043, 1.41, -15.41], [-2.45, 4.196, -15.405], [-4.794, 0.243, -15.392], [-0.107, 3.109, -15.041], [-4.804, 2.894, -14.728], [-9.558, 0.635, -13.71], [-7.612, 2.784, -13.674], [-2.097, 2.658, -13.645], [-6.423, 0.119, -13.087], [-3.139, 0.128, -13.084], [-8.218, 5.147, -12.098], [-1.344, 5.14, -12.09], [-4.769, 2.739, -11.981], [-4.791, 0.741, -11.917], [-0.013, 3.481, -11.717], [-4.778, 3.263, -10.124], [-7.98, 5.184, -10.096], [-4.785, 5.221, -10.094], [-1.588, 5.187, -10.092], [-8.1, 3.206, -10.104], [-1.47, 3.204, -10.096], [-6.442, 2.611, -9.259], [-6.399, 0.648, -9.234], [-3.17, 0.647, -9.233], [-3.124, 2.61, -9.251], [-9.566, 0.619, -9.164], [-9.564, 2.545, -9.016], [-6.386, 3.232, -7.403], [-3.18, 3.232, -7.398], [-6.385, 5.188, -7.36], [-3.181, 5.188, -7.358], [0.0, 5.172, -7.308], [0.0, 3.229, -7.253], [-4.784, 0.636, -6.469], [-7.963, 0.636, -6.435], [-1.603, 0.635, -6.434], [-4.784, 2.598, -6.471], [-7.943, 2.59, -6.405], [-1.621, 2.59, -6.403], [-4.782, 0.001, -4.604], [-4.783, 3.234, -4.628], [-1.597, -0.002, -4.583], [-1.601, 3.24, -4.59], [-7.968, -0.002, -4.584], [-7.964, 3.239, -4.59], [-6.377, 2.599, -3.682], [-6.377, 0.642, -3.682], [-3.188, 2.599, -3.682], [-3.188, 0.642, -3.682], [0.0, 2.599, -3.682], [0.0, 0.642, -3.682], [-3.188, 0.002, -1.841], [-3.188, 3.239, -1.841], [0.0, 0.002, -1.841], [0.0, 3.239, -1.841], [-6.377, 0.002, -1.841], [-6.377, 3.239, -1.841], [-4.783, 2.599, -0.92], [-4.783, 0.642, -0.92], [-1.594, 2.599, -0.92], [-1.594, 0.642, -0.92], [-7.971, 2.599, -0.92], [-7.971, 0.642, -0.92], [-1.594, 0.002, 0.92], [-1.594, 3.239, 0.92], [-7.971, 0.002, 0.92], [-7.971, 3.239, 0.92], [-4.783, 0.002, 0.92], [-4.783, 3.239, 0.92], [-3.188, 2.599, 1.841], [-3.188, 0.642, 1.841], [0.0, 2.599, 1.841], [0.0, 0.642, 1.841], [-6.377, 2.599, 1.841], [-6.377, 0.642, 1.841], [0.0, 0.002, 3.682], [0.0, 3.239, 3.682], [-6.377, 0.002, 3.682], [-6.377, 3.239, 3.682], [-3.188, 0.002, 3.682], [-3.188, 3.239, 3.682], [-1.589, 2.598, 4.571], [-1.589, 0.644, 4.608], [-7.969, 2.601, 4.594], [-7.972, 0.64, 4.638], [-4.789, 2.596, 4.575], [-4.788, 0.644, 4.599], [-1.572, 5.191, 6.41], [-4.824, 5.19, 6.409], [-7.941, 5.205, 6.469], [-4.802, 3.237, 6.431], [-1.574, 3.238, 6.436], [-7.969, 3.244, 6.467], [-3.194, 0.649, 7.271], [-3.193, 2.594, 7.276], [-9.558, 2.617, 7.345], [-6.375, 2.601, 7.373], [-6.357, 0.642, 7.426], [-0.003, 0.651, 7.433], [-3.278, 5.199, 9.026], [-3.195, 3.248, 9.115], [-6.405, 3.28, 9.238], [0.001, 3.238, 9.268], [-6.521, 0.135, 9.386], [-9.531, 0.127, 9.462], [-4.725, 0.579, 10.196], [-1.82, 0.595, 10.227], [-4.767, 2.675, 10.363], [-7.939, 2.635, 10.465], [-1.668, 2.704, 10.468], [-3.251, 0.246, 11.913], [-7.977, 0.156, 12.286], [-3.241, 2.877, 12.569], [-0.626, 1.41, 12.58], [-5.653, 4.103, 12.623], [-7.974, 2.852, 12.862], [-0.806, 3.997, 13.395], [-5.651, 1.637, 13.46], [-8.842, 1.509, 14.921], [-4.046, 4.153, 14.878], [-7.131, 4.126, 14.97], [-2.378, 1.508, 14.848], [-5.599, 1.541, 16.421], [-0.817, 4.09, 16.358], [-7.984, 0.217, 17.124], [-3.233, 2.813, 17.099], [-5.582, 4.123, 17.152], [-0.834, 1.493, 17.105], [-7.983, 2.809, 17.844], [-3.222, 0.215, 17.822], [-6.418, 0.196, 19.386], [-1.683, 2.832, 19.267], [-4.789, 2.827, 19.428], [-9.538, 0.182, 19.289]]}, "structure_relaxed_in_r2scan": {"lattice_angstrom": [[0.0, 5.194, 0.0], [-9.565, 0.0, 0.0], [3.992, 1.154, 36.789]], "species": ["Hf", "Hf", "Ni", "Ni", "Ni", "Ni", "Hf", "Hf", "Ga", "Ga", "Hf", "Hf", "N", "N", "Ga", "N", "Hf", "N", "Ga", "Ga", "Ga", "N", "N", "Ga", "N", "N", "Ga", "N", "Ga", "N", "N", "Ga", "Ga", "Ga", "N", "N", "N", "N", "Ga", "Ga", "Ga", "Ga", "N", "Ga", "N", "Ga", "N", "Ga", "N", "Ga", "N", "Ga", "N", "Ga", "N", "Ga", "N", "Ga", "N", "Ga", "N", "Ga", "N", "Ga", "N", "Ga", "N", "Ga", "N", "Ga", "N", "Ga", "N", "Ga", "N", "Ga", "N", "Ga", "N", "Ga", "N", "Ga", "N", "Ga", "N", "Ga", "N", "Ga", "N", "Ga", "Ga", "Ga", "N", "N", "N", "N", "Ga", "Ga", "Ga", "N", "N", "Ga", "N", "N", "N", "Ga", "Hf", "N", "N", "Hf", "Hf", "Hf", "Hf", "Ga", "Ni", "Ni", "Ni", "Ni", "Hf", "Hf", "Hf", "Hf", "Hf", "Hf", "Hf", "Hf", "Ni", "Ni", "Ni", "Ni", "Hf", "Hf", "Hf", "Hf", "Hf", "Hf"], "cartesian_positions_angstrom": [[-2.336, 1.519, -16.031], [-7.294, 4.188, -16.038], [-6.951, 1.375, -15.404], [-2.466, 4.195, -15.348], [-4.744, 0.196, -15.335], [-0.178, 3.274, -14.956], [-4.859, 2.834, -14.724], [-9.584, 0.724, -13.697], [-7.631, 2.76, -13.689], [-2.137, 2.642, -13.555], [-6.454, 0.077, -13.09], [-3.152, 0.08, -13.098], [-8.215, 5.189, -12.058], [-1.358, 5.198, -12.075], [-4.748, 2.705, -11.988], [-4.809, 0.702, -11.916], [-0.002, 3.509, -11.763], [-4.778, 3.263, -10.124], [-7.985, 5.198, -10.092], [-4.786, 5.22, -10.102], [-1.583, 5.198, -10.099], [-8.1, 3.225, -10.081], [-1.464, 3.228, -10.076], [-6.441, 2.621, -9.271], [-6.396, 0.658, -9.221], [-3.171, 0.659, -9.227], [-3.12, 2.622, -9.265], [-9.568, 0.636, -9.147], [-9.564, 2.562, -9.023], [-6.385, 3.239, -7.394], [-3.179, 3.24, -7.391], [-6.385, 5.195, -7.369], [-3.181, 5.196, -7.372], [-0.001, 5.181, -7.316], [0.0, 3.241, -7.237], [-4.782, 0.644, -6.464], [-7.961, 0.643, -6.428], [-1.605, 0.643, -6.429], [-4.783, 2.605, -6.479], [-7.944, 2.597, -6.41], [-1.62, 2.597, -6.409], [-4.782, 0.002, -4.613], [-4.783, 3.236, -4.62], [-1.598, 0.0, -4.592], [-1.601, 3.242, -4.58], [-7.968, 0.0, -4.592], [-7.964, 3.242, -4.58], [-6.377, 2.599, -3.682], [-6.377, 0.642, -3.682], [-3.188, 2.599, -3.682], [-3.188, 0.642, -3.682], [0.0, 2.599, -3.682], [0.0, 0.642, -3.682], [-3.188, 0.002, -1.841], [-3.188, 3.239, -1.841], [0.0, 0.002, -1.841], [0.0, 3.239, -1.841], [-6.377, 0.002, -1.841], [-6.377, 3.239, -1.841], [-4.783, 2.599, -0.92], [-4.783, 0.642, -0.92], [-1.594, 2.599, -0.92], [-1.594, 0.642, -0.92], [-7.971, 2.599, -0.92], [-7.971, 0.642, -0.92], [-1.594, 0.002, 0.92], [-1.594, 3.239, 0.92], [-7.971, 0.002, 0.92], [-7.971, 3.239, 0.92], [-4.783, 0.002, 0.92], [-4.783, 3.239, 0.92], [-3.188, 2.599, 1.841], [-3.188, 0.642, 1.841], [0.0, 2.599, 1.841], [0.0, 0.642, 1.841], [-6.377, 2.599, 1.841], [-6.377, 0.642, 1.841], [0.0, 0.002, 3.682], [0.0, 3.239, 3.682], [-6.377, 0.002, 3.682], [-6.377, 3.239, 3.682], [-3.188, 0.002, 3.682], [-3.188, 3.239, 3.682], [-1.592, 2.596, 4.586], [-1.59, 0.642, 4.601], [-7.972, 2.6, 4.606], [-7.973, 0.64, 4.62], [-4.791, 2.592, 4.586], [-4.79, 0.64, 4.585], [-1.589, 5.191, 6.434], [-4.842, 5.177, 6.412], [-7.973, 5.206, 6.476], [-4.822, 3.226, 6.421], [-1.607, 3.238, 6.427], [-7.988, 3.246, 6.453], [-3.222, 0.627, 7.268], [-3.219, 2.573, 7.296], [-9.584, 2.623, 7.354], [-6.399, 2.583, 7.382], [-6.382, 0.628, 7.403], [-0.015, 0.659, 7.416], [-3.347, 5.147, 9.041], [-3.27, 3.195, 9.118], [-6.418, 3.223, 9.218], [-0.077, 3.296, 9.208], [-6.57, 0.088, 9.371], [-9.552, 0.202, 9.506], [-4.779, 0.553, 10.201], [-1.885, 0.583, 10.158], [-4.812, 2.617, 10.397], [-8.039, 2.779, 10.46], [-1.674, 2.71, 10.458], [-3.121, 0.226, 11.963], [-7.821, 0.214, 12.206], [-3.198, 2.921, 12.563], [-0.324, 1.532, 12.499], [-5.516, 4.253, 12.62], [-7.631, 2.873, 12.846], [-0.584, 4.066, 13.33], [-5.4, 1.729, 13.545], [-8.672, 1.624, 14.886], [-3.843, 4.277, 14.868], [-6.951, 4.262, 14.936], [-2.167, 1.636, 14.746], [-5.504, 1.613, 16.484], [-0.693, 4.147, 16.311], [-7.887, 0.259, 17.09], [-3.146, 2.809, 17.027], [-5.476, 4.182, 17.137], [-0.713, 1.516, 17.052], [-7.922, 2.849, 17.834], [-3.111, 0.19, 17.773], [-6.353, 0.191, 19.38], [-1.597, 2.795, 19.173], [-4.731, 2.842, 19.452], [-9.499, 0.139, 19.24]]}}], "notes_on_the_results": {"notes": ["in cell 3 one or more of the contact's atoms have at least four N neighbours, as in their nitride, which the mixed layer's thickness can miss; the barrier is that of this reacted interface", "in cells 1 and 2 the two interfaces together hold much more N than the semiconductor's formula gives, as the search could add and remove atoms; a real contact with less N to draw on could have another barrier", "in all of its cells the two crystals have mixed, so the interface isn't abrupt: the barrier there is that of the mixed layer found, and not of the contact's own crystal and face, and the interface energy includes the heat of that reaction, as far as this thin cell and short search let it go", "the search could add or remove atoms at the chemical potentials given, as if from a reservoir, and the interface energy includes what that gained; had the two crystals been their only source, with pure elements left over, the same cells would give −0.47 J/m², or less if those elements reacted in turn"]}, "run_times": ["structure search with the learned potential PET-MAD, 3 runs (92 to 139 atoms): 548 to 904 s each on 16 vCPUs (AMD EPYC).", "r²SCAN relaxation in our DFT code, 3 runs (92 to 139 atoms): 211 to 560 s each on 16 vCPUs (AMD EPYC).", "r²SCAN single point in our DFT code (92 atoms): 594 s on 16 vCPUs (Intel Xeon).", "r²SCAN single point in our DFT code, 2 runs (136 to 139 atoms): 299 to 550 s each on 16 vCPUs (AMD EPYC, Intel Xeon)."]}